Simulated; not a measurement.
{"formula": "Sr3Au3Sn8", "space_group": "C2/m", "property": "relaxed structure and formation energy", "method": {"name": "r²SCAN", "program": "dft", "known_error": "On alloys and other crystals with few anions or none in our tests, it missed measured formation enthalpies by 0.05 eV per atom and volumes by 1.5% on average. Its competing phases and elements may have used any of our builds. Put on one zero, their energies agreed within 0.13 meV per atom in nine of ten, but about one magnetic run in fifty ended in another state."}, "notes": ["A learned potential took the relaxation's first steps, and DFT finished it. No distortion of lower symmetry was looked for, except any that an order of spins or orbitals brings, so the crystal may be unstable against one.", "The values with spin–orbit coupling rest on a further run, with no atom moved. All the others leave it out.", "The hull is built from a list of measured and predicted phases of these elements, in the same method. Most of those were relaxed by a learned potential and then loosely by DFT, which in a few left the potential's cell as it was.", "In our tests the cohesive energies of 22 transition metals missed by 0.4 eV per atom on average, and a compound carries its elements' errors in proportion.", "The states at the Fermi level are averaged over about 0.1 eV.", "A label such as Sr1 counts that element's sites, in the structure's order.", "The formation energy is relative to fcc Sr (ferromagnetic in r²SCAN, unlike the real metal; the moments lower that metal by about 8 meV per Sr atom), fcc Au and grey Sn.", "Our list of phases has no other structure of this formula, so none was compared.", "r²SCAN puts grey tin, the reference for Sn, about 0.1 eV per atom too far below white tin, the metal (against the real difference in Mehl et al., arXiv:2010.07168). So a metal's formation energy can be about 0.1 eV too high for each Sn atom, as our fit to measured intermetallics also finds, with a wide scatter. That changes its energy above the hull only where elemental Sn is a competing phase."], "structure": {"cell": {"a": 16.963, "b": 5.103, "c": 10.509, "beta": 124.39}, "sites": [["Sr", "2a", 0, 0, 0], ["Sr", "4i", 0.2996, 0, 0.3184], ["Au", "2c", 0, 0, 0.5], ["Au", "4i", 0.3412, 0, 0.6834], ["Sn", "4i", 0.1411, 0, 0.4262], ["Sn", "4i", 0.1478, 0, 0.8747], ["Sn", "4i", 0.3437, 0, 0.9482], ["Sn", "4i", 0.4894, 0, 0.303]], "relaxed_in": "r²SCAN", "before_relaxation": {"source": "a calculated one from the Alexandria database", "space_group": "C2/m", "cell": {"a": 17.224, "b": 5.131, "c": 10.451, "beta": 123.97}, "sites": [["Sr", "2a", 0, 0, 0], ["Sr", "4i", 0.2945, 0, 0.3091], ["Au", "2c", 0, 0, 0.5], ["Au", "4i", 0.3393, 0, 0.685], ["Sn", "4i", 0.1409, 0, 0.4259], ["Sn", "4i", 0.1474, 0, 0.8681], ["Sn", "4i", 0.3481, 0, 0.9603], ["Sn", "4i", 0.4955, 0, 0.3184]]}}, "values": {"formation_energy_eV_per_atom": -0.422, "energy_above_hull_meV_per_atom": 101, "cohesive_energy_eV_per_atom": 3.4, "band_gap_eV": 0.0, "states_at_fermi_level_per_eV_per_atom": 0.33, "unenhanced_sommerfeld_coefficient_mJ_per_K2_per_mol_of_atoms": 0.78, "density_g_per_cm3": 7.98, "volume_Å3_per_atom": 26.81, "magnetic_order": "none", "formation_energy_with_spin_orbit_eV_per_atom": -0.424, "band_gap_with_spin_orbit_eV": 0.0, "states_at_fermi_level_with_spin_orbit_per_eV_per_atom": 0.33, "dimensions_of_bonding": 3, "is_polar": false, "nearest_neighbours_Å": {"Au–Sn": 2.76, "Sn–Sn": 2.96, "Sr–Sn": 3.31}, "neighbours": {"Sr1": "8 Sn (2 at 3.43, 4 at 3.49 and 2 at 3.70 Å), 4 Au at 3.84 Å and 2 Sr at 4.22 Å [4 more Sn at 4.16 Å]", "Sr2": "10 Sn at 3.31 to 3.85 Å, 5 Au (3 at 3.49 and 2 at 3.79 Å) and 1 Sr at 4.22 Å [1 more Sn at 4.36 Å]", "Au1": "8 Sn (2 at 2.90, 4 at 3.23 and 2 at 3.26 Å) and 4 Sr at 3.79 Å", "Au2": "5 Sn at 2.76 to 2.91 Å and 5 Sr (3 at 3.49 and 2 at 3.84 Å)", "Sn1": "4 Au (2 at 2.88, 1 at 2.90 and 1 at 2.91 Å), 2 Sn at 3.32 Å and 4 Sr (2 at 3.42, 1 at 3.46 and 1 at 3.70 Å)", "Sn2": "5 Sn (1 at 2.96, 2 at 3.11 and 2 at 3.24 Å), 1 Au at 3.26 Å and 4 Sr (1 at 3.43, 2 at 3.67 and 1 at 3.85 Å)", "Sn3": "1 Au at 2.76 Å, 4 Sn (1 at 2.96, 1 at 3.10 and 2 at 3.11 Å) and 4 Sr (2 at 3.49 and 2 at 3.55 Å)", "Sn4": "3 Au (1 at 2.79 and 2 at 3.23 Å), 5 Sn (1 at 3.10, 2 at 3.24 and 2 at 3.32 Å) and 2 Sr at 3.31 and 3.54 Å [2 more Sr at 4.16 Å]"}, "lowest_mixture_of_other_formulas": [{"formula": "SrAuSn", "space_group": "Pnma", "share_of_atoms": 0.643, "formation_energy_eV_per_atom": -0.815, "structure_is_from": "the Materials Project"}, {"formula": "Sn", "share_of_atoms": 0.357}], "energy_above_that_mixture_meV_per_atom": 101}, "notes_on_the_results": {"notes": ["No moments survive from a start with parallel spins."]}, "run_times": {"relaxation_and_ground_state": ["The learned potential PET-MAD, first guess at the structure, which DFT may not use (14 atoms): 10 s on 4 vCPUs (Intel Xeon).", "r²SCAN single point (14 atoms, 36 k-points, spin-polarised): 34 s on 4 vCPUs (Intel Xeon).", "r²SCAN single point, 3 runs (14 atoms): from 14 s (108 k-points, light settings) to 17 s (108 k-points, spin-polarised, light settings) on 16 vCPUs, summing to 46 s.", "r²SCAN relaxation (14 atoms, 120 k-points, 9 steps): 20 s on 16 vCPUs (AMD EPYC).", "r²SCAN single point with band energies (14 atoms, 135 k-points, bands at 180 k-points): 22 s on 16 vCPUs (AMD EPYC).", "r²SCAN single point with density of states (14 atoms, 54 k-points, 432-point k-mesh for the density of states): 42 s on 16 vCPUs (Intel Xeon).", "r²SCAN+SOC single point with density of states (14 atoms, 54 k-points, 432-point k-mesh for the density of states): 93 s on 16 vCPUs (Intel Xeon).", "Together these used 62 vCPU-minutes."]}}